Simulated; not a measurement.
{"formula": "K4Fe2O5", "space_group": "P2_1/c", "property": "band gap", "method": {"name": "HSE06, without phonons or spin–orbit coupling", "program": "dft", "known_error": "In our tests on 44 magnetic insulators of 3d metals, HSE06 missed the measured gap, mostly an edge of absorption, by 0.7 eV on average, and was usually too wide."}, "notes": ["Excitations within a partly filled d shell can absorb light far below this gap.", "Coordinates of k are in the reciprocal axes of the conventional cell.", "The remaining notes are on the crystal's structure and ground state.", "r²SCAN+U can choose the wrong magnetic order, or give one to a crystal that really has none."], "caution": "The crystal's structure or ground state is in some doubt; see the notes after the results.", "structure": {"cell": {"a": 6.401, "b": 5.923, "c": 9.972, "beta": 103.51}, "sites": [["K", "4e", 0.2332, 0.1213, 0.4836], ["K", "4e", 0.4043, 0.5913, 0.6629], ["Fe", "4e", 0.0932, 0.6135, 0.3449], ["O", "2a", 0, 0, 0], ["O", "4e", 0.0996, 0.1455, 0.7301], ["O", "4e", 0.3633, 0.7341, 0.403]], "relaxed_in": "r²SCAN+U (U = 2.5 eV on Fe)", "starting_structure": "a calculated one from the Materials Project"}, "values": {"band_gap_eV": 4.27, "gap_type": "indirect", "valence_top_at": "zone-boundary point k = (0, 0.5, 0)", "conduction_bottom_at": "Γ", "least_direct_gap_eV": 4.4, "least_direct_gap_at": "Γ", "sizes_of_the_largest_moments_within_atomic_spheres_μB": {"Fe": 3.68, "O": 0.25}}, "ground_state": {"method": "r²SCAN+U", "program": "dft", "energy_above_hull_meV_per_atom": 0, "band_gap_eV": 3.29, "magnetic_order": "antiferromagnetic"}, "notes_on_the_results": {"notes": ["The remaining notes are on the crystal's structure and ground state.", "Learned potentials relaxed some other structures of this formula and put them higher, and DFT didn't calculate them, so one may still be lower."]}, "run_times": {"this_property": ["HSE06 single point with band energies (22 atoms, 18 k-points, bands at 8 k-points, spin-polarised): 2.0 min on 16 vCPUs (AMD EPYC)."]}}